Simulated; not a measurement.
{"material": "WNi₄ on Cd₂SeTe(001)", "family": "metallic compounds on III–V and II–VI semiconductors", "design": {"semiconductor": "Cd2SeTe", "face": "(001)", "contact": "WNi4"}, "name": "WNi₄ on Cd₂SeTe(001)", "semiconductor": "Cd2SeTe", "semiconductor_face": "(001)", "contact": "WNi4", "contact_structure": "relaxed from COD 1523560", "contact_space_group": "I4/m", "spin": "none, so any magnetic order is left out", "terminating_element": null, "segregated_element": null, "method": "Periodic cells of alternating semiconductor and contact, each with two interfaces and its own orientation of the contact, which takes the strain. The learned potential PET-MAD chose each cell's endings and arrangement. Our DFT code then relaxed all but the semiconductor's middle in r²SCAN (PAW, 480 eV). A barrier joins r²SCAN's Fermi level to the bulk's HSE06 band edges through the electrostatic potential in that middle, with spin–orbit coupling in the valence edge. It and the interface energy are means of the cell's two interfaces. The interface energy is against the bulk semiconductor and the strained contact, whose strain energy is the learned potential's, at the chemical potentials given, which are in the middle of any range that is left free, and against the pure element for any added atoms. That with no reservoir has each cell at the potentials that favour it least, of those that the two crystals allow with the difference between the two mixed elements held as given. A relaxation has settled once its forces are under 0.12 eV/Å and the next step promises under 0.03 eV, or once they are under 0.35 eV/Å and two steps have gained under 0.03 eV.", "check_against_measurements": {"summary": "This method failed its comparison with measurements on such contacts. Against 47 published barriers of cleanly laid contacts on III–V crystals, nearly all pure metals and two on an antimony-covered face, it was 0.30 eV off (root mean square), and 0.19 eV too low on average. The difference between two contacts on one crystal was 0.22 eV off, which is worse than the 0.17 eV of predicting none, though the difference between two semiconductors under one metal did beat that. These compounds, the ordered alloys and interface energies are unchecked. So these values are this method's, and aren't known to be a real contact's.", "properties": {}}, "notes": ["every interface is clean and at 0 K; the search lets the outer 3 to 4 Å of each crystal mix, which for a reactive metal can take up most or all of the contact, as that may be only 11 Å thick", "the search is short and can miss the lowest arrangement, and the barriers have no image lowering or band bending", "the k-mesh is shifted to leave out the zone's centre, so states at a band's very edge aren't sampled; a negative barrier means that the Fermi level lies in the band, and its size is rough", "VASP supplied the band edges' small steps from the k-mesh to the true extrema, and the spin–orbit shift", "the two mixed elements' chemical potentials differ as the energies of formation of CdSe and CdTe do, or as nearly as the contact allows", "Cd₂SeTe is an ordered crystal, which stands for the alloy with equal parts", "a parent compound's calculated gap is 0.2 to 0.4 eV too narrow, so this crystal's is probably narrower than the real alloy's", "the comparison with measurements above has no II–VI crystal; in a separate one, electron barriers on ZnS, ZnTe and CdTe were nearly 0.4 eV too low"], "caution": "Some of these results are doubtful; see the notes after them.", "electron_barrier_eV": 0.31, "hole_barrier_eV": 0.78, "hse06_band_gap_eV": 1.1, "interface_energy_J_per_m2": 1.3, "interface_energy_with_no_reservoir_J_per_m2": 1.65, "values_are": "means over the cells", "cells_without_a_result": 0, "barrier_standard_error_eV": 0.25, "barrier_standard_error_is": "from the difference between a cell's two interfaces", "chemical_potentials_against_the_elements_eV": {"Cd": -0.55, "Se": -0.95, "Te": -0.55, "W": -0.15, "Ni": -0.04}, "cells": [{"contact_face": "(211)", "contact_strains_percent": [1.4, -3.3], "area_angstrom2": 81.0, "formula": "Cd31Ni71Se16Te21W15", "electron_barrier_eV": 0.49, "hole_barrier_eV": 0.6, "interface_energy_J_per_m2": 1.2, "rough_electron_barriers_at_the_semiconductors_upper_and_lower_faces_from_the_field_in_its_middle_eV": [0.14, 0.84], "depth_of_the_deepest_atom_whose_bonding_differs_from_the_bulks_angstrom": 5.0, "k_mesh": [4, 4, 1], "largest_force_eV_per_angstrom": 0.032, "relaxation_settled": true, "thickest_mixed_layer_angstrom": 0.0, "contact_atoms": 86, "contact_atoms_over_3.6_angstrom_from_the_semiconductors": 51, "structure_from_the_learned_potential": {"lattice_angstrom": [[9.0, 0.0, 0.0], [0.0, 9.002, 0.0], [-2.145, -1.906, 38.502]], "species": ["Ni", "Ni", "Ni", "Ni", "Ni", "Ni", "Ni", "Ni", "Ni", "W", "W", "W", "Ni", "Ni", "Ni", "Ni", "Ni", "Ni", "Ni", "Ni", "Ni", "Ni", "Ni", "Te", "Te", "Te", "Te", "Cd", "Cd", "Cd", "Se", "Se", "Se", "Se", "Cd", "Cd", "Cd", "Cd", "Te", "Te", "Te", "Te", "Cd", "Cd", "Cd", "Cd", "Se", "Se", "Se", "Se", "Cd", "Cd", "Cd", "Cd", "Te", "Te", "Te", "Te", "Cd", "Cd", "Cd", "Cd", "Se", "Se", "Se", "Se", "Cd", "Cd", "Cd", "Cd", "Te", "Te", "Te", "Te", "Cd", "Cd", "Cd", "Cd", "Se", "Se", "Se", "Se", "Cd", "Cd", "Te", "Cd", "Cd", "Te", "Te", "Te", "Te", "Ni", "Ni", "Ni", "Ni", "Ni", "Ni", "Ni", "Ni", "Ni", "Ni", "Ni", "Ni", "W", "W", "W", "Ni", "Ni", "Ni", "Ni", "Ni", "Ni", "Ni", "Ni", "Ni", "Ni", "Ni", "Ni", "W", "W", "W", "Ni", "Ni", "Ni", "Ni", "Ni", "Ni", "Ni", "Ni", "Ni", "Ni", "Ni", "Ni", "W", "W", "W", "Ni", "Ni", "Ni", "Ni", "Ni", "Ni", "Ni", "Ni", "Ni", "Ni", "Ni", "Ni", "W", "W", "W", "Ni", "Ni", "Ni"], "cartesian_positions_angstrom": [[4.778, 1.484, -14.33], [7.772, 7.485, -14.332], [1.788, 4.471, -14.328], [5.344, 7.025, -13.897], [8.361, 4.031, -13.896], [2.362, 0.991, -13.869], [8.917, 0.598, -13.514], [5.91, 3.567, -13.493], [2.92, 6.62, -13.473], [0.453, 6.18, -13.158], [6.46, 0.224, -13.14], [3.452, 3.142, -13.043], [7.024, 5.733, -12.653], [1.046, 2.735, -12.648], [4.043, 8.74, -12.593], [7.58, 2.243, -12.287], [4.551, 5.259, -12.219], [1.568, 8.283, -12.244], [2.12, 4.862, -11.915], [8.094, 7.872, -11.807], [5.101, 1.792, -11.708], [8.753, 4.415, -11.437], [2.742, 1.386, -11.418], [5.624, 7.404, -11.147], [6.33, 3.881, -10.924], [0.253, 1.066, -10.853], [0.869, 6.544, -10.412], [3.345, 3.523, -10.043], [4.371, 0.562, -9.175], [8.916, 4.286, -8.672], [6.653, 9.081, -7.884], [6.563, 4.507, -7.701], [2.169, 0.024, -7.84], [2.365, 4.417, -7.772], [6.75, 6.751, -6.324], [6.75, 2.25, -6.324], [2.25, 6.751, -6.324], [2.25, 2.25, -6.324], [0.0, 6.751, -4.631], [0.0, 2.25, -4.631], [4.5, 6.751, -4.631], [4.5, 2.25, -4.631], [0.0, 0.0, -2.94], [0.0, 4.501, -2.94], [4.5, 0.0, -2.94], [4.5, 4.501, -2.94], [6.75, 9.002, -1.47], [6.75, 4.501, -1.47], [2.25, 0.0, -1.47], [2.25, 4.501, -1.47], [6.75, 6.751, 0.0], [6.75, 2.25, 0.0], [2.25, 6.751, 0.0], [2.25, 2.25, 0.0], [0.0, 6.751, 1.693], [0.0, 2.25, 1.693], [4.5, 6.751, 1.693], [4.5, 2.25, 1.693], [0.0, 0.0, 3.384], [0.0, 4.501, 3.384], [4.5, 0.0, 3.384], [4.5, 4.501, 3.384], [6.75, 9.002, 4.854], [6.75, 4.501, 4.854], [2.25, 0.0, 4.854], [2.25, 4.501, 4.854], [6.75, 6.751, 6.324], [6.75, 2.25, 6.324], [2.25, 6.751, 6.324], [2.25, 2.25, 6.324], [0.002, 6.762, 8.05], [-0.002, 2.246, 7.989], [4.498, 6.734, 8.067], [4.5, 2.26, 7.994], [8.894, 4.47, 9.687], [0.11, 0.04, 9.714], [4.474, 0.033, 9.7], [4.513, 4.457, 9.75], [6.791, 8.943, 11.202], [6.732, 4.148, 11.192], [2.305, 0.348, 11.19], [2.171, 4.472, 11.242], [2.056, 6.946, 11.903], [6.813, 6.507, 12.087], [4.623, 2.521, 13.453], [6.859, 0.648, 13.782], [2.228, 4.035, 13.938], [0.016, 6.89, 13.929], [5.337, 6.268, 14.873], [8.387, 3.206, 14.928], [2.434, 0.229, 14.975], [8.893, 8.794, 15.459], [5.958, 2.751, 15.486], [2.94, 5.864, 15.572], [3.57, 2.366, 15.79], [0.553, 5.365, 15.803], [6.512, 8.312, 15.921], [1.11, 1.946, 16.28], [7.078, 4.963, 16.285], [4.103, 7.942, 16.334], [4.642, 4.45, 16.688], [7.632, 1.424, 16.686], [1.622, 7.478, 16.726], [2.237, 4.042, 17.122], [8.22, 7.032, 17.149], [5.225, 1.026, 17.142], [8.76, 3.618, 17.514], [2.753, 0.62, 17.546], [5.753, 6.594, 17.572], [6.32, 3.17, 17.924], [0.312, 0.181, 17.941], [3.316, 6.176, 17.977], [0.889, 5.711, 18.349], [3.885, 2.721, 18.342], [6.889, 8.722, 18.385], [7.44, 5.281, 18.779], [1.432, 2.296, 18.775], [4.437, 8.293, 18.79], [1.99, 7.854, 19.205], [4.991, 4.838, 19.198], [7.994, 1.857, 19.187], [8.541, 7.394, 19.601], [2.537, 4.394, 19.606], [5.535, 1.406, 19.599], [6.096, 6.974, 20.015], [0.096, 3.979, 20.005], [3.09, 0.988, 20.006], [3.653, 6.515, 20.456], [6.653, 3.514, 20.44], [0.651, 0.522, 20.452], [1.216, 6.084, 20.856], [4.211, 3.084, 20.854], [7.217, 0.09, 20.853], [4.76, 8.653, 21.262], [7.763, 5.647, 21.272], [1.758, 2.648, 21.283], [2.306, 8.208, 21.693], [5.305, 5.2, 21.694], [8.312, 2.204, 21.69], [8.875, 7.777, 22.099], [2.87, 4.773, 22.111], [5.876, 1.779, 22.09], [6.426, 7.317, 22.53], [0.427, 4.314, 22.542], [3.421, 1.317, 22.535], [3.983, 6.899, 22.93], [6.986, 3.886, 22.91], [0.984, 0.886, 22.954], [7.543, 0.442, 23.352], [1.531, 6.441, 23.368], [4.53, 3.432, 23.354], [5.092, 0.024, 23.738], [8.085, 6.015, 23.762], [2.084, 3.0, 23.796]]}, "structure_relaxed_in_r2scan": {"lattice_angstrom": [[9.0, 0.0, 0.0], [0.0, 9.002, 0.0], [-2.164, -1.903, 38.521]], "species": ["Ni", "Ni", "Ni", "Ni", "Ni", "Ni", "Ni", "Ni", "Ni", "W", "W", "W", "Ni", "Ni", "Ni", "Ni", "Ni", "Ni", "Ni", "Ni", "Ni", "Ni", "Ni", "Te", "Te", "Te", "Te", "Cd", "Cd", "Cd", "Se", "Se", "Se", "Se", "Cd", "Cd", "Cd", "Cd", "Te", "Te", "Te", "Te", "Cd", "Cd", "Cd", "Cd", "Se", "Se", "Se", "Se", "Cd", "Cd", "Cd", "Cd", "Te", "Te", "Te", "Te", "Cd", "Cd", "Cd", "Cd", "Se", "Se", "Se", "Se", "Cd", "Cd", "Cd", "Cd", "Te", "Te", "Te", "Te", "Cd", "Cd", "Cd", "Cd", "Se", "Se", "Se", "Se", "Cd", "Cd", "Te", "Cd", "Cd", "Te", "Te", "Te", "Te", "Ni", "Ni", "Ni", "Ni", "Ni", "Ni", "Ni", "Ni", "Ni", "Ni", "Ni", "Ni", "W", "W", "W", "Ni", "Ni", "Ni", "Ni", "Ni", "Ni", "Ni", "Ni", "Ni", "Ni", "Ni", "Ni", "W", "W", "W", "Ni", "Ni", "Ni", "Ni", "Ni", "Ni", "Ni", "Ni", "Ni", "Ni", "Ni", "Ni", "W", "W", "W", "Ni", "Ni", "Ni", "Ni", "Ni", "Ni", "Ni", "Ni", "Ni", "Ni", "Ni", "Ni", "W", "W", "W", "Ni", "Ni", "Ni"], "cartesian_positions_angstrom": [[4.79, 1.462, -14.361], [7.782, 7.479, -14.339], [1.803, 4.45, -14.342], [5.338, 7.026, -13.895], [8.357, 4.034, -13.904], [2.361, 0.987, -13.88], [8.917, 0.595, -13.514], [5.908, 3.544, -13.517], [2.925, 6.6, -13.478], [0.461, 6.169, -13.172], [6.467, 0.226, -13.145], [3.472, 3.124, -13.05], [7.023, 5.725, -12.669], [1.051, 2.741, -12.656], [4.052, 8.749, -12.609], [7.593, 2.261, -12.298], [4.533, 5.256, -12.225], [1.588, 8.269, -12.256], [2.094, 4.838, -11.927], [8.109, 7.826, -11.83], [5.104, 1.773, -11.704], [8.744, 4.417, -11.443], [2.759, 1.38, -11.427], [5.631, 7.398, -11.181], [6.312, 3.883, -10.974], [0.268, 1.05, -10.894], [0.906, 6.536, -10.427], [3.326, 3.51, -10.054], [4.356, 0.606, -9.157], [8.923, 4.309, -8.642], [6.645, 9.076, -7.889], [6.571, 4.512, -7.696], [2.153, 0.016, -7.822], [2.381, 4.428, -7.764], [6.75, 6.751, -6.324], [6.75, 2.25, -6.324], [2.25, 6.751, -6.324], [2.25, 2.25, -6.324], [0.0, 6.751, -4.631], [0.0, 2.25, -4.631], [4.5, 6.751, -4.631], [4.5, 2.25, -4.631], [0.0, 0.0, -2.94], [0.0, 4.501, -2.94], [4.5, 0.0, -2.94], [4.5, 4.501, -2.94], [6.75, 9.002, -1.47], [6.75, 4.501, -1.47], [2.25, 0.0, -1.47], [2.25, 4.501, -1.47], [6.75, 6.751, 0.0], [6.75, 2.25, 0.0], [2.25, 6.751, 0.0], [2.25, 2.25, 0.0], [0.0, 6.751, 1.693], [0.0, 2.25, 1.693], [4.5, 6.751, 1.693], [4.5, 2.25, 1.693], [0.0, 0.0, 3.384], [0.0, 4.501, 3.384], [4.5, 0.0, 3.384], [4.5, 4.501, 3.384], [6.75, 9.002, 4.854], [6.75, 4.501, 4.854], [2.25, 0.0, 4.854], [2.25, 4.501, 4.854], [6.75, 6.751, 6.324], [6.75, 2.25, 6.324], [2.25, 6.751, 6.324], [2.25, 2.25, 6.324], [0.003, 6.765, 8.041], [0.001, 2.247, 7.987], [4.501, 6.74, 8.065], [4.502, 2.262, 7.989], [8.905, 4.476, 9.676], [0.118, 0.042, 9.706], [4.469, 0.042, 9.695], [4.548, 4.46, 9.738], [6.791, 8.945, 11.176], [6.755, 4.132, 11.176], [2.303, 0.361, 11.188], [2.201, 4.472, 11.205], [2.069, 6.946, 11.837], [6.864, 6.498, 12.041], [4.63, 2.464, 13.462], [6.884, 0.628, 13.779], [2.253, 4.05, 13.93], [0.051, 6.884, 13.905], [5.35, 6.268, 14.922], [8.395, 3.23, 14.966], [2.432, 0.251, 15.004], [8.893, 8.782, 15.471], [5.954, 2.749, 15.497], [2.936, 5.867, 15.576], [3.57, 2.372, 15.793], [0.558, 5.395, 15.822], [6.507, 8.334, 15.939], [1.097, 1.928, 16.293], [7.076, 4.954, 16.301], [4.089, 7.933, 16.342], [4.634, 4.445, 16.688], [7.626, 1.429, 16.689], [1.613, 7.492, 16.74], [2.231, 4.038, 17.111], [8.214, 7.033, 17.16], [5.217, 1.033, 17.16], [8.768, 3.621, 17.527], [2.757, 0.638, 17.557], [5.752, 6.597, 17.571], [6.323, 3.176, 17.929], [0.313, 0.178, 17.951], [3.324, 6.168, 17.97], [0.893, 5.722, 18.351], [3.881, 2.742, 18.352], [6.883, 8.732, 18.4], [7.436, 5.279, 18.792], [1.423, 2.293, 18.792], [4.432, 8.286, 18.798], [1.985, 7.849, 19.211], [4.987, 4.834, 19.213], [7.982, 1.85, 19.193], [8.545, 7.403, 19.607], [2.533, 4.401, 19.602], [5.532, 1.421, 19.605], [6.096, 6.969, 20.014], [0.093, 3.971, 20.008], [3.087, 0.98, 20.006], [3.65, 6.522, 20.457], [6.65, 3.523, 20.448], [0.646, 0.53, 20.454], [1.206, 6.077, 20.869], [4.202, 3.083, 20.868], [7.206, 0.086, 20.869], [4.756, 8.649, 21.269], [7.758, 5.648, 21.279], [1.753, 2.647, 21.291], [2.308, 8.215, 21.686], [5.303, 5.208, 21.692], [8.313, 2.208, 21.69], [8.869, 7.77, 22.108], [2.86, 4.767, 22.121], [5.869, 1.769, 22.103], [6.418, 7.325, 22.535], [0.41, 4.316, 22.559], [3.419, 1.325, 22.536], [3.971, 6.887, 22.945], [6.973, 3.88, 22.92], [0.975, 0.871, 22.97], [7.54, 0.45, 23.359], [1.52, 6.445, 23.365], [4.519, 3.441, 23.358], [5.084, 0.017, 23.742], [8.073, 6.016, 23.776], [2.076, 2.999, 23.798]]}}, {"contact_face": "(121)", "contact_strains_percent": [1.4, -3.3], "area_angstrom2": 81.0, "formula": "Cd32Ni84Se21Te17W21", "electron_barrier_eV": 0.13, "hole_barrier_eV": 0.96, "interface_energy_J_per_m2": 1.4, "rough_electron_barriers_at_the_semiconductors_upper_and_lower_faces_from_the_field_in_its_middle_eV": [-0.22, 0.48], "k_mesh": [4, 4, 1], "largest_force_eV_per_angstrom": 0.051, "relaxation_settled": true, "thickest_mixed_layer_angstrom": 0.0, "contact_atoms": 105, "contact_atoms_over_3.6_angstrom_from_the_semiconductors": 75, "structure_from_the_learned_potential": {"lattice_angstrom": [[9.0, 0.0, 0.0], [0.0, 9.002, 0.0], [-2.839, 0.087, 41.417]], "species": ["Ni", "W", "Ni", "Ni", "Ni", "Ni", "Ni", "Ni", "Ni", "W", "Ni", "W", "Ni", "Ni", "Ni", "Ni", "W", "Ni", "W", "Ni", "Ni", "Ni", "W", "Ni", "Ni", "Ni", "Ni", "Ni", "Ni", "Ni", "Se", "Se", "Se", "Te", "Cd", "Cd", "Cd", "Cd", "Te", "Te", "Te", "Te", "Cd", "Cd", "Cd", "Cd", "Se", "Se", "Se", "Se", "Cd", "Cd", "Cd", "Cd", "Te", "Te", "Te", "Te", "Cd", "Cd", "Cd", "Cd", "Se", "Se", "Se", "Se", "Cd", "Cd", "Cd", "Cd", "Te", "Te", "Te", "Te", "Cd", "Cd", "Cd", "Cd", "Se", "Se", "Se", "Se", "Cd", "Cd", "Cd", "Cd", "Te", "Te", "Te", "Te", "Cd", "Cd", "Cd", "Cd", "Se", "Se", "Se", "Se", "Se", "Se", "W", "Ni", "Ni", "W", "Ni", "Ni", "Ni", "Ni", "Ni", "Ni", "Ni", "W", "Ni", "Ni", "Ni", "Ni", "Ni", "Ni", "Ni", "Ni", "Ni", "Ni", "Ni", "Ni", "W", "Ni", "Ni", "W", "Ni", "W", "Ni", "Ni", "Ni", "Ni", "Ni", "Ni", "W", "W", "W", "Ni", "Ni", "Ni", "Ni", "Ni", "Ni", "Ni", "Ni", "Ni", "Ni", "Ni", "Ni", "W", "W", "W", "Ni", "Ni", "Ni", "Ni", "Ni", "Ni", "Ni", "Ni", "Ni", "Ni", "Ni", "Ni", "W", "W", "W", "Ni", "Ni", "Ni", "Ni", "Ni", "Ni"], "cartesian_positions_angstrom": [[4.618, 6.5, -17.754], [2.842, 8.313, -17.743], [1.048, 1.128, -17.727], [3.44, 1.69, -17.747], [1.663, 3.507, -17.702], [6.432, 4.709, -17.706], [5.256, 8.903, -17.722], [7.036, 7.115, -17.763], [4.05, 4.116, -17.699], [8.853, 5.292, -17.701], [7.668, 0.491, -17.695], [5.845, 2.292, -17.648], [8.236, 2.903, -17.649], [2.241, 5.923, -17.694], [0.446, 7.713, -17.732], [0.644, 2.491, -15.696], [6.024, 6.119, -15.749], [4.262, 7.894, -15.719], [3.062, 3.087, -15.696], [5.458, 3.677, -15.568], [7.888, 4.246, -15.623], [6.608, 8.442, -15.697], [9.07, 9.097, -15.688], [3.681, 5.517, -15.659], [1.826, 7.325, -15.628], [4.816, 1.268, -15.637], [1.244, 4.91, -15.638], [2.413, 0.754, -15.586], [7.226, 1.86, -15.569], [8.421, 6.71, -15.724], [6.72, 4.896, -13.673], [7.499, 0.094, -13.702], [2.798, 4.565, -13.703], [3.094, 8.381, -13.646], [0.625, 6.352, -13.442], [5.711, 2.265, -13.234], [1.526, 2.019, -13.143], [6.758, 6.941, -11.643], [8.582, 2.348, -11.166], [4.036, 2.17, -11.041], [4.222, 6.711, -10.814], [0.329, 6.789, -10.737], [4.535, 4.359, -9.316], [4.509, 0.032, -9.253], [0.064, 4.34, -9.258], [0.047, 0.308, -9.317], [6.78, 9.014, -7.827], [6.768, 4.482, -7.822], [2.224, 0.028, -7.782], [2.279, 4.476, -7.779], [6.75, 6.751, -6.324], [6.75, 2.25, -6.324], [2.25, 6.751, -6.324], [2.25, 2.25, -6.324], [0.0, 6.751, -4.631], [0.0, 2.25, -4.631], [4.5, 6.751, -4.631], [4.5, 2.25, -4.631], [0.0, 0.0, -2.94], [0.0, 4.501, -2.94], [4.5, 0.0, -2.94], [4.5, 4.501, -2.94], [6.75, 9.002, -1.47], [6.75, 4.501, -1.47], [2.25, 0.0, -1.47], [2.25, 4.501, -1.47], [6.75, 6.751, 0.0], [6.75, 2.25, 0.0], [2.25, 6.751, 0.0], [2.25, 2.25, 0.0], [0.0, 6.751, 1.693], [0.0, 2.25, 1.693], [4.5, 6.751, 1.693], [4.5, 2.25, 1.693], [0.0, 0.0, 3.384], [0.0, 4.501, 3.384], [4.5, 0.0, 3.384], [4.5, 4.501, 3.384], [6.75, 9.002, 4.854], [6.75, 4.501, 4.854], [2.25, 0.0, 4.854], [2.25, 4.501, 4.854], [6.75, 6.751, 6.324], [6.75, 2.25, 6.324], [2.25, 6.751, 6.324], [2.25, 2.25, 6.324], [-0.019, 6.623, 8.091], [0.0, 2.019, 7.988], [4.486, 6.922, 8.053], [4.528, 2.499, 8.033], [4.482, 4.854, 9.877], [4.541, 0.253, 9.692], [0.019, 4.28, 9.668], [0.005, 8.744, 9.928], [2.491, 8.656, 11.389], [6.722, 4.253, 11.385], [6.515, 8.11, 11.396], [1.855, 5.391, 11.455], [0.187, 2.02, 11.551], [3.702, 2.73, 11.576], [2.052, 1.494, 13.194], [5.579, 6.894, 13.281], [2.534, 3.965, 13.27], [4.98, 4.488, 13.303], [3.191, 6.3, 13.283], [6.83, 2.722, 13.35], [6.224, 0.346, 13.354], [7.394, 5.178, 13.379], [1.365, 8.109, 13.404], [3.817, 8.658, 13.409], [0.745, 5.761, 13.391], [8.003, 7.528, 13.442], [8.583, 0.906, 13.434], [0.177, 3.375, 13.434], [4.518, 2.025, 13.533], [4.61, 5.913, 15.332], [1.635, 2.898, 15.37], [1.032, 0.508, 15.4], [6.369, 4.114, 15.383], [4.004, 3.503, 15.399], [7.009, 6.5, 15.42], [2.808, 7.684, 15.412], [5.847, 1.689, 15.426], [8.787, 4.726, 15.418], [5.207, 8.314, 15.416], [7.631, -0.097, 15.439], [3.397, 1.092, 15.42], [2.201, 5.3, 15.424], [0.419, 7.114, 15.453], [8.213, 2.331, 15.46], [0.621, 1.887, 17.479], [3.611, 4.886, 17.458], [6.612, 7.888, 17.488], [9.005, 8.49, 17.483], [3.004, 2.478, 17.464], [5.997, 5.481, 17.466], [5.407, 3.081, 17.492], [8.409, 6.088, 17.515], [2.41, 0.074, 17.486], [7.809, 3.693, 17.498], [1.826, 6.673, 17.501], [4.823, 0.679, 17.489], [7.216, 1.276, 17.509], [1.212, 4.264, 17.479], [4.219, 7.266, 17.473], [6.807, 2.662, 19.561], [0.812, 5.653, 19.555], [3.81, 8.661, 19.546], [6.201, 0.255, 19.554], [0.206, 3.252, 19.554], [3.206, 6.246, 19.538], [2.615, 3.846, 19.555], [5.609, 6.851, 19.556], [8.612, 0.857, 19.56], [5.018, 4.449, 19.569], [8.015, 7.457, 19.574], [2.023, 1.45, 19.569], [4.408, 2.042, 19.567], [7.408, 5.042, 19.575], [1.406, 8.04, 19.554], [4.007, 3.424, 21.648], [7.001, 6.424, 21.628], [1.008, 0.423, 21.612], [3.403, 1.025, 21.643], [6.398, 4.016, 21.641], [0.388, 7.024, 21.612], [8.815, 4.623, 21.635], [2.806, 7.624, 21.598], [5.804, 1.626, 21.63], [2.222, 5.218, 21.631], [5.218, 8.226, 21.627], [8.222, 2.228, 21.636], [1.62, 2.815, 21.649], [4.609, 5.81, 21.627], [7.607, -0.18, 21.632]]}, "structure_relaxed_in_r2scan": {"lattice_angstrom": [[9.0, 0.0, 0.0], [0.0, 9.002, 0.0], [-2.85, 0.056, 41.427]], "species": ["Ni", "W", "Ni", "Ni", "Ni", "Ni", "Ni", "Ni", "Ni", "W", "Ni", "W", "Ni", "Ni", "Ni", "Ni", "W", "Ni", "W", "Ni", "Ni", "Ni", "W", "Ni", "Ni", "Ni", "Ni", "Ni", "Ni", "Ni", "Se", "Se", "Se", "Te", "Cd", "Cd", "Cd", "Cd", "Te", "Te", "Te", "Te", "Cd", "Cd", "Cd", "Cd", "Se", "Se", "Se", "Se", "Cd", "Cd", "Cd", "Cd", "Te", "Te", "Te", "Te", "Cd", "Cd", "Cd", "Cd", "Se", "Se", "Se", "Se", "Cd", "Cd", "Cd", "Cd", "Te", "Te", "Te", "Te", "Cd", "Cd", "Cd", "Cd", "Se", "Se", "Se", "Se", "Cd", "Cd", "Cd", "Cd", "Te", "Te", "Te", "Te", "Cd", "Cd", "Cd", "Cd", "Se", "Se", "Se", "Se", "Se", "Se", "W", "Ni", "Ni", "W", "Ni", "Ni", "Ni", "Ni", "Ni", "Ni", "Ni", "W", "Ni", "Ni", "Ni", "Ni", "Ni", "Ni", "Ni", "Ni", "Ni", "Ni", "Ni", "Ni", "W", "Ni", "Ni", "W", "Ni", "W", "Ni", "Ni", "Ni", "Ni", "Ni", "Ni", "W", "W", "W", "Ni", "Ni", "Ni", "Ni", "Ni", "Ni", "Ni", "Ni", "Ni", "Ni", "Ni", "Ni", "W", "W", "W", "Ni", "Ni", "Ni", "Ni", "Ni", "Ni", "Ni", "Ni", "Ni", "Ni", "Ni", "Ni", "W", "W", "W", "Ni", "Ni", "Ni", "Ni", "Ni", "Ni"], "cartesian_positions_angstrom": [[4.626, 6.507, -17.764], [2.843, 8.32, -17.765], [1.072, 1.135, -17.723], [3.45, 1.704, -17.755], [1.657, 3.517, -17.7], [6.436, 4.725, -17.695], [5.26, 8.912, -17.744], [7.04, 7.113, -17.757], [4.052, 4.125, -17.7], [8.848, 5.316, -17.715], [7.675, 0.507, -17.703], [5.85, 2.302, -17.663], [8.233, 2.914, -17.64], [2.237, 5.925, -17.709], [0.454, 7.733, -17.729], [0.644, 2.481, -15.694], [6.008, 6.124, -15.735], [4.262, 7.901, -15.754], [3.066, 3.073, -15.71], [5.477, 3.672, -15.587], [7.887, 4.252, -15.615], [6.609, 8.45, -15.72], [9.054, 9.109, -15.69], [3.675, 5.519, -15.66], [1.815, 7.33, -15.63], [4.811, 1.274, -15.646], [1.26, 4.891, -15.648], [2.416, 0.739, -15.588], [7.224, 1.853, -15.548], [8.423, 6.698, -15.734], [6.73, 4.924, -13.659], [7.483, 0.115, -13.717], [2.78, 4.546, -13.725], [3.126, 8.339, -13.674], [0.606, 6.368, -13.458], [5.607, 2.289, -13.282], [1.495, 1.979, -13.177], [6.725, 6.908, -11.606], [8.594, 2.322, -11.125], [4.051, 2.178, -10.99], [4.189, 6.7, -10.753], [0.32, 6.789, -10.728], [4.562, 4.354, -9.268], [4.526, 0.029, -9.232], [0.086, 4.336, -9.252], [0.062, 0.293, -9.281], [6.793, 9.013, -7.799], [6.798, 4.48, -7.793], [2.24, 0.027, -7.755], [2.286, 4.477, -7.755], [6.75, 6.751, -6.324], [6.75, 2.25, -6.324], [2.25, 6.751, -6.324], [2.25, 2.25, -6.324], [0.0, 6.751, -4.631], [0.0, 2.25, -4.631], [4.5, 6.751, -4.631], [4.5, 2.25, -4.631], [0.0, 0.0, -2.94], [0.0, 4.501, -2.94], [4.5, 0.0, -2.94], [4.5, 4.501, -2.94], [6.75, 9.002, -1.47], [6.75, 4.501, -1.47], [2.25, 0.0, -1.47], [2.25, 4.501, -1.47], [6.75, 6.751, 0.0], [6.75, 2.25, 0.0], [2.25, 6.751, 0.0], [2.25, 2.25, 0.0], [0.0, 6.751, 1.693], [0.0, 2.25, 1.693], [4.5, 6.751, 1.693], [4.5, 2.25, 1.693], [0.0, 0.0, 3.384], [0.0, 4.501, 3.384], [4.5, 0.0, 3.384], [4.5, 4.501, 3.384], [6.75, 9.002, 4.854], [6.75, 4.501, 4.854], [2.25, 0.0, 4.854], [2.25, 4.501, 4.854], [6.75, 6.751, 6.324], [6.75, 2.25, 6.324], [2.25, 6.751, 6.324], [2.25, 2.25, 6.324], [-0.015, 6.606, 8.085], [0.006, 1.994, 7.974], [4.492, 6.94, 8.022], [4.53, 2.515, 8.036], [4.478, 4.899, 9.903], [4.569, 0.261, 9.702], [0.033, 4.253, 9.689], [0.012, 8.733, 9.95], [2.481, 8.696, 11.344], [6.729, 4.308, 11.395], [6.506, 8.101, 11.39], [1.895, 5.446, 11.468], [0.146, 2.053, 11.558], [3.691, 2.772, 11.6], [2.03, 1.508, 13.19], [5.586, 6.924, 13.296], [2.516, 3.985, 13.277], [4.987, 4.496, 13.319], [3.212, 6.305, 13.272], [6.824, 2.745, 13.326], [6.228, 0.347, 13.351], [7.405, 5.176, 13.412], [1.372, 8.121, 13.394], [3.796, 8.663, 13.403], [0.757, 5.765, 13.409], [8.012, 7.54, 13.443], [8.573, 0.928, 13.439], [0.171, 3.379, 13.445], [4.507, 2.022, 13.537], [4.597, 5.904, 15.327], [1.639, 2.89, 15.369], [1.027, 0.51, 15.39], [6.379, 4.115, 15.396], [3.997, 3.506, 15.395], [6.997, 6.512, 15.416], [2.802, 7.685, 15.406], [5.848, 1.699, 15.424], [8.79, 4.733, 15.426], [5.196, 8.314, 15.42], [7.607, -0.098, 15.434], [3.397, 1.095, 15.417], [2.204, 5.303, 15.442], [0.412, 7.128, 15.459], [8.223, 2.328, 15.47], [0.626, 1.879, 17.489], [3.613, 4.879, 17.472], [6.614, 7.888, 17.5], [9.0, 8.497, 17.487], [3.008, 2.476, 17.472], [5.994, 5.486, 17.465], [5.401, 3.08, 17.502], [8.4, 6.089, 17.516], [2.406, 0.07, 17.484], [7.8, 3.689, 17.498], [1.816, 6.665, 17.507], [4.816, 0.676, 17.485], [7.211, 1.276, 17.503], [1.201, 4.262, 17.478], [4.208, 7.267, 17.465], [6.808, 2.659, 19.575], [0.808, 5.646, 19.566], [3.809, 8.654, 19.555], [6.198, 0.254, 19.557], [0.206, 3.246, 19.558], [3.204, 6.241, 19.536], [2.611, 3.837, 19.559], [5.603, 6.846, 19.559], [8.607, 0.852, 19.569], [5.008, 4.44, 19.573], [8.003, 7.449, 19.575], [2.016, 1.439, 19.569], [4.4, 2.037, 19.564], [7.398, 5.04, 19.568], [1.397, 8.038, 19.544], [4.004, 3.413, 21.669], [6.997, 6.412, 21.638], [1.014, 0.407, 21.619], [3.405, 1.016, 21.649], [6.395, 4.004, 21.659], [0.384, 7.015, 21.61], [8.804, 4.612, 21.635], [2.8, 7.608, 21.597], [5.798, 1.614, 21.634], [2.208, 5.2, 21.64], [5.204, 8.208, 21.637], [8.211, 2.216, 21.645], [1.608, 2.805, 21.644], [4.59, 5.799, 21.622], [7.593, -0.186, 21.629]]}}], "notes_on_the_results": {"notes": ["in cells 1 and 2 the two interfaces together are rich in the semiconductor's anions, as the search could choose among a face's endings and add atoms; a real contact with fewer to draw on could have another barrier", "at electron barriers under 0.14 eV the Fermi level is inside r²SCAN's own conduction band, whose electrons may hold the barrier up", "the search could add or remove atoms at the chemical potentials given, as if from a reservoir, and the interface energy includes what that gained; had the two crystals been their only source, with pure elements left over or the alloy's proportions shifted, the same cells would give 1.65 J/m², or less if those elements reacted in turn", "along (001) this ordered alloy is a stack of pure planes, and the search tried only three of each face's four endings, so which parent compound's layer meets the contact, and a surplus of up to a plane, may come from that limit or from only a slight preference"]}, "run_times": ["structure search with the learned potential PET-MAD, 3 runs (154 to 175 atoms): 979 to 1,247 s each on 16 vCPUs (AMD EPYC).", "r²SCAN relaxation in our DFT code, 2 runs (154 to 175 atoms): 378 to 418 s each on 16 vCPUs (AMD EPYC).", "r²SCAN single point in our DFT code (154 atoms): 794 s on 60 vCPUs (AMD EPYC).", "r²SCAN single point in our DFT code (175 atoms): 440 s on 60 vCPUs (Intel Xeon)."]}